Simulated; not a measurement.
{"formula": "Ba2In2Bi3", "space_group": "C2/m", "property": "orbital make-up of the electronic states", "method": {"name": "r²SCAN+rVV10, with Löwdin's projections of the states", "program": "our DFT code", "known_error": "In our tests on 61 crystals, our DFT code and VASP agreed within 0.05 eV on a centre and 1 point on a share nine times in ten, but another choice of orbitals often changes a share by 10 to 60% of itself, and typically moves a centre by 0.1 eV, or by 0.3 for an early metal's d and 0.7 for a metal's p."}, "notes": ["Our DFT code projects the states on free atoms' orbitals, made orthogonal by Löwdin's method, and our own script averages over energy, so counts and shares are approximate.", "A shell's centre is the mean energy of the middle 80% of its filled states, over all its element's atoms, and its marks are the means around their 10% and 90% points. Its count includes its share of the bonds, so a formally empty shell has one too.", "Energies are from the Fermi level, and states are counted down to −17 eV. A shell may have gaps between its marks, so its centre is a mean and needn't be a level. Weight in a distant band can pull a mark far out, and the centre too.", "Densities of states are of both spins, and are converged to about 5%, except beside narrow peaks and in dips. Those at the Fermi level are averaged over about 0.1 eV, so beside a steep edge they take in its tail.", "The rest of the states lies in shells that aren't named, such as most elements' outer s, or in no orbital, as between the atoms. Most metals' empty p shells aren't projected on, so their neighbours' counts and shares take in part of that weight.", "The empty d shell of Ba is projected on for the shares, and not for the counts.", "The d shell of Ba is wide enough to take in part of the neighbours' states, so its weight at the Fermi level can be too high.", "These states are calculated without spin–orbit coupling, which would split Ba 5p, Bi 6p and In 5p."], "structure": {"cell": {"a": 17.691, "b": 4.933, "c": 14.92, "beta": 126.54}, "sites": [["Ba", "4i", 0.099, 0, 0.3372], ["Ba", "4i", 0.1452, 0, 0.0466], ["In", "4i", 0.243, 0, 0.69], ["In", "4i", 0.4321, 0, 0.3332], ["Bi", "4i", 0.1587, 0, 0.815], ["Bi", "4i", 0.3488, 0, 0.4587], ["Bi", "4i", 0.4487, 0, 0.8647]], "relaxed_in": "r²SCAN+rVV10", "starting_structure": "a calculated one from the Alexandria database"}, "values": {"filled_shells": {"Ba 5p": {"electrons_per_atom": 6.0, "centre_eV": -14.21, "lower_mark_eV": -14.4, "upper_mark_eV": -13.9}, "In 5s": {"electrons_per_atom": 1.4, "centre_eV": -5.18, "lower_mark_eV": -8.3, "upper_mark_eV": -1.2}, "In 5p": {"electrons_per_atom": 1.8, "centre_eV": null, "lower_mark_eV": null, "upper_mark_eV": -1.0}, "Bi 6s": {"electrons_per_atom": 1.7, "centre_eV": -10.83, "lower_mark_eV": -11.8, "upper_mark_eV": -7.6}, "Bi 6p": {"electrons_per_atom": 4.0, "centre_eV": -2.25, "lower_mark_eV": -5.1, "upper_mark_eV": -0.8}}, "states_at_the_fermi_level_per_eV_per_atom": 0.19, "mean_states_per_eV_per_atom_in_ranges_from_the_fermi_level": {"−1.5 to 0 eV": 0.46, "−0.3 to 0 eV": 0.23, "0 to 0.3 eV": 0.15, "0 to 1.5 eV": 0.43}, "shares_at_the_fermi_level_percent": {"Bi 6p": 40, "Ba 5d": 17, "In 5s": 17, "In 5p": 15, "Bi 6s": 4, "the rest": 6}, "states_at_the_fermi_level_per_eV_per_atom_of_its_element": {"Ba 5d": 0.11, "In 5s": 0.11, "In 5p": 0.1, "Bi 6s": 0.019, "Bi 6p": 0.17}}, "ground_state": {"method": "r²SCAN+rVV10", "program": "our DFT code", "energy_above_hull_meV_per_atom": 20, "magnetic_order": "none"}, "notes_on_the_results": {"notes": ["Part of In 5p lies far down, among the s bands, which pull its lower mark down to −11.2 eV, and can pull its centre too, which comes out at −3.61 eV, so neither is given as a value.", "Within 1.5 eV of the Fermi level the density of states, per eV and atom and averaged over about 0.1 eV, is highest (0.79) at the lower end of that range. Within 1.5 eV of the Fermi level it is lowest (0.12) at +0.15 eV."]}, "run_times": {"this_property": ["Our DFT code, r²SCAN+rVV10 single point with density of states, 2 runs (14 atoms, 8×8×8 k-mesh, 14×14×14 k-mesh for the density of states): 6.1 to 6.6 min each on 16 vCPUs (AMD EPYC).", "Of these, the runs added for the analysis of the shells (methods run: r²SCAN+rVV10) used 97 vCPU-minutes.", "Of these, the runs added for the analysis of the Fermi level (methods run: r²SCAN+rVV10) used 1.8 vCPU-hours.", "A calculation may also rest on runs that weren't added for it."]}}